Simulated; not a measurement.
{"step": "Nb(cyclo[CCHCHCHCH])* → Nb* + cyclo[CCHCHCHCH]*", "face": "NbSi₂(10-12)", "about": "Part of a network of reactions for the thermal atomic layer deposition of NbSi2 on itself. The slab was cut from the crystal at rev-vdW-DF2's lattice (a = 4.810, c = 6.607 Å), and is 7.6 Å thick, with its lowest 52% of atoms held and Si outermost. In rev-vdW-DF2 it had the lowest surface energy, by only 1 to 3%, of 24 endings of 6 low-index faces that aren't polar, each in its smallest cell, at chemical potentials midway between those of the film's equilibria with its two neighbouring solids. In rev-vdW-DF2's tests of this slab with Cl, CO and an adatom, a finer k-mesh than the energies' moved an energy of adsorption by up to 0.006 eV (0.5%), a wider cell (where the site was the same) by 0.01 eV (1.0%), and more held layers by 0.03 eV (2.5%), where the percentages are of those energies' mean size.", "method": "Plane-wave PAW DFT in our DFT code. rev-vdW-DF2 made the structures and vibrations, from starts that learned potentials proposed, and r²SCAN+rVV10, optB88-vdW and RPBE are single points on those structures. optB88-vdW is close kin to rev-vdW-DF2, so their agreement shows little, and RPBE has no dispersion, so it binds large fragments too weakly. A star marks what is adsorbed. Each fragment is alone in its cell on a clean face, where a film that grows is crowded and rough. Energies are electronic, with no zero-point energy unless they say so. The slab is Nb27Si60, with its lowest 45 atoms held, in a cell of 1.53 nm² by 25 Å, with a dipole correction. Its k-mesh is 2×2 shifted for structures and 3×3 shifted for energies, which are extrapolated from a Gaussian smearing of 0.2 eV. Each energy had a search for lower electronic states. rev-vdW-DF2's also tested for a magnet, and the other methods have spin only where it found one. Wavenumbers are with the slab held still, so by the reduced mass the stretch of a bond to one of its atoms is too low, by up to about half where that atom is much the lighter. Reactants and products are each at their lowest found, and apart, from runs that aren't among those timed here. Atoms count as bonded within 1.22 times the sum of their covalent radii plus 0.1 Å, and hollows of different stacking aren't told apart.", "search": "The learned potential PET-MAD began 32 scans, and refined the lowest, which it also tried at 24 other places. Another learned potential climbed from 32 copies of the lowest tops. DFT tried 3 of the lowest paths, and a lower one may exist. Moves between sites and conformers are taken to be faster than the step. One calculator jumped between all these structures, which is the likely cause of any warning on its trajectory's energy.", "known_errors": ["Against 15 barriers of small molecules on Ru, Rh, Ir and NiAl, derived from measurements (three are those of functionals that match molecular beams, one of them RPBE), the mean absolute error was 0.41 eV (46% of the mean size) in rev-vdW-DF2, 0.50 (55%) in r²SCAN+rVV10, 0.35 (39%) in optB88-vdW and 0.16 (18%) in RPBE. On average rev-vdW-DF2 put the 7 from the gas 0.56 eV (77%) too low, the 5 splittings on the surface 0.29 eV (31%) too low and the 3 recombinations 0.28 eV (22%) too high. In rev-vdW-DF2, 29 differences between them of over 0.2 eV (0.87 on average) were 58% off, and 86% had the right sign. So rev-vdW-DF2 missed our pass mark (0.2 eV and 25%, with differences under 50% off and 85% right in sign). RPBE met it. Trends between faces are barely tested. No measured case had a halogen, a precursor or a large ligand, or was on Mo or a silicide.", "In all 26 whole reactions that were checked against tabulated enthalpies (of metal halides, carbonyls and RuO₄), all four methods put the way from the gaseous precursor to the film too far uphill, by a mean 1.6 to 1.9 eV a molecule (47% to 57% of the mean size). Their spread doesn't show this error, and how it's shared among the steps is unknown.", "A random 162 steps were searched again on PET-MAD alone, about three times as hard and from another seed. In rev-vdW-DF2 its top was over 0.1 eV lower (about 14% of a typical barrier) in 24, and that much higher in 11. Only 10 of the lower ones were converged saddles that lead to the products, and those were at most 0.5 eV lower.", "As a test of the program alone, VASP made r²SCAN+rVV10 single points on the same structures for 1099 steps of smaller fragments without spin. Its barriers differed from our DFT code's by a mean 0.004 eV (0.6% of their mean size), and by at most 0.03."], "outcome": "The top is a saddle that was converged on DFT's forces, with a negative curvature along its mode. DFT relaxations from its two sides gave the structures before and after it. Those could stop at 0.05 eV/Å, so either may be a shelf and no true minimum. It's the highest point of a path of several stages, not all of which DFT followed. The saddle's mode hardly changes the reacting Nb–C distance, so it's mainly another motion, such as a turn, a slide or an approach to the slab.", "top_above_the_reactants_eV": {"rev-vdW-DF2": 2.76, "r²SCAN+rVV10": 2.89, "optB88-vdW": 2.73, "RPBE": 2.91, "range": "0.18 eV, 6% of their mean size (0.16 eV without RPBE)"}, "reaction_energy_eV": {"rev-vdW-DF2": 1.46, "r²SCAN+rVV10": 1.2, "optB88-vdW": 1.45, "RPBE": 1.72, "range": "0.52 eV, 36% of their mean size (0.26 eV without RPBE)", "signs": "agree"}, "rates": {"about": "By transition-state theory, at kT/h over the highest in free energy of the top and the two sides, with no tunnelling, diffusion or count of equivalent paths. Where two fragments meet, a constant is per site, and is to be multiplied by both coverages. The adsorbate's atoms vibrate harmonically on a rigid slab, with imaginary modes and those under 50 cm⁻¹ raised to that, which understates the entropy of what is loosely bound.", "°C": [200, 300, 400], "forward": {"rev-vdW-DF2_zero_point_change_to_the_top_eV": -0.07, "rev-vdW-DF2_prefactor_over_the_top_at_300_°C_per_s": "7.6e+12", "log10_rate_constant_per_s": {"rev-vdW-DF2": [-15.9, -10.8, -7.2], "r²SCAN+rVV10": [-17.2, -11.9, -8.2], "optB88-vdW": [-15.5, -10.5, -7.0], "RPBE": [-17.4, -12.1, -8.3], "range": [1.9, 1.6, 1.3], "range_without_RPBE": [1.7, 1.4, 1.2]}}, "backward": {"rev-vdW-DF2_zero_point_change_to_the_top_eV": -0.07, "rev-vdW-DF2_prefactor_over_the_top_at_300_°C_per_s": "1.5e+13", "log10_rate_constant_per_s": {"rev-vdW-DF2": [0.0, 2.4, 4.0], "r²SCAN+rVV10": [-4.2, -1.1, 1.1], "optB88-vdW": [0.2, 2.6, 4.2], "RPBE": [1.2, 3.3, 4.8], "range": [5.4, 4.4, 3.7], "range_without_RPBE": [4.4, 3.7, 3.1]}}}, "in_rev-vdW-DF2": {"apart": {"Nb(cyclo[CCHCHCHCH])*": "Nb to 2 Nb and 5 Si; C to 1 Si", "Nb*": "Nb to 3 Nb and 6 Si", "cyclo[CCHCHCHCH]*": "C to 1 Nb and 1 Si; C to 1 Nb (×4)"}, "along_the_path": {"before": {"eV_against_the_top_on_the_structures_mesh": -0.36, "parting_Nb1–C3_Å": 2.55, "bonded": "Nb to 2 Nb and 5 Si; C to 1 Si; C to 1 Nb; C to 1 Nb and 1 Si"}, "top": {"eV_against_the_top_on_the_structures_mesh": 0.0, "parting_Nb1–C3_Å": 3.7, "bonded": "Nb to 2 Nb and 5 Si; C to 1 Si; C to 1 Nb"}, "after": {"eV_against_the_top_on_the_structures_mesh": -0.22, "parting_Nb1–C3_Å": 3.99, "bonded": "Nb to 2 Nb and 5 Si; C to 1 Si (×2)"}}, "at_the_top": {"bonds_to_the_slab_Å": {"Nb1–Si(s)": [2.46, 2.52, 2.6, 2.63, 2.67], "Nb1–Nb(s)": [2.87, 3.32], "C2–Si(s)": [1.84], "C3–Nb(s)": [2.67]}, "own_bonds_Å": {"C2–C3": 1.43, "C3–C5": 1.44, "C5–C7": 1.4, "C2–C9": 1.45, "C7–C9": 1.42}, "bader_charge_e": -0.48, "bader_charges_e": {"Nb1": 0.58, "C2": -0.77, "C3": -0.19, "C5": -0.07, "C7": -0.04, "C9": -0.15}, "work_function_eV": {"clean": 4.98, "with_it": 4.36}, "d_band_centre_of_the_bonded_atoms_when_clean_eV": 0.64, "largest_move_of_a_slab_atom_Å": 0.84, "wavenumbers_cm-1": "73i 93 147 169 180 191 208 226 286 566 598 656 718 752 810 848 866 982 1017 1060 1119 1136 1271 1298 1366 1413 3010 3072 3114 3131", "structure_Å": "Nb1 0.00 0.00 0.80; C2 -1.74 -3.03 1.36; C3 -2.80 -2.19 1.82; H4 -2.76 -1.10 1.93; C5 -3.81 -3.03 2.41; H6 -4.71 -2.69 2.90; C7 -3.39 -4.36 2.32; H8 -3.91 -5.22 2.74; C9 -2.12 -4.40 1.66; H10 -1.39 -5.20 1.81; Si(s) -0.37 -0.13 -1.63; Nb(s) -2.77 -1.16 -0.63; Nb(s) 0.42 2.39 -0.74; Si(s) 1.63 -1.54 -0.65; Si(s) -0.50 -2.49 0.11; Si(s) 2.35 0.81 0.04; Si(s) -2.02 1.34 0.12"}}, "doubts": ["Some of these results are doubtful; see the notes after them."], "notes_on_the_results": {"doubts": ["Nb* moves an atom of the slab by 0.81 Å, so it doesn't simply lie on the face as that was cut.", "cyclo[CCHCHCHCH]* moves an atom of the slab by 1.01 Å, so it doesn't simply lie on the face as that was cut.", "The top moves an atom of the slab by 0.84 Å, so it doesn't simply lie on the face as that was cut."]}, "run_times": ["a search for a fragment's poses with the learned potential PET-MAD (97 atoms): 1,072 s on 16 vCPUs (Intel Xeon).", "a search for a step's saddles with the learned potential PET-MAD (97 atoms): 2,166 s on 16 vCPUs (Intel Xeon).", "rev-vdW-DF2 search for a saddle and its ends in our DFT code, with the learned potential PET-MAD choosing the steps, 2 runs (97 atoms): 1,024 to 1,464 s each on 16 vCPUs (Intel Xeon).", "rev-vdW-DF2 relaxation of a slab in our DFT code (87 atoms): 33 s on 16 vCPUs (AMD EPYC).", "rev-vdW-DF2 single point on a slab in our DFT code, with a search for lower electronic states, 3 runs (87 to 97 atoms): 16 to 207 s each on 16 vCPUs (AMD EPYC).", "r²SCAN+rVV10 single point on a slab in our DFT code, with a search for lower electronic states, 2 runs (87 to 97 atoms): 89 to 143 s each on 16 vCPUs (AMD EPYC).", "optB88-vdW single point on a slab in our DFT code, with a search for lower electronic states, 2 runs (87 to 97 atoms): 48 to 63 s each on 16 vCPUs (AMD EPYC).", "RPBE single point on a slab in our DFT code, with a search for lower electronic states, 2 runs (87 to 97 atoms): 24 to 90 s each on 16 vCPUs (AMD EPYC, Intel Xeon).", "searches for saddles and their ends with a learned potential, and not DFT (97 atoms): 13 s on one shared H100.", "rev-vdW-DF2 force constants of an adsorbate by finite differences in our DFT code, 2 runs (97 atoms): 459 to 645 s each on 16 vCPUs (AMD EPYC, Intel Xeon)."]}